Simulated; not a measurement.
{"formula": "Y3Al5O12", "space_group": "Ia-3d", "property": "sound speeds, the Debye temperature, and rough estimates of the thermal conductivity", "method": {"name": "Christoffel's equation for sound, starting from the crystal as relaxed in r²SCAN+D3", "program": "dft", "run_in": "r²SCAN+D3", "by_quantity": ["Debye temperature, longitudinal speed of sound, transverse speed of sound: r²SCAN+D3, from the elastic constants"], "in_general": "The elastic constants, from strained cells in the ground state's own method, give the speeds and the Debye temperature. Cahill's model gives the conductivity of a glass, and Slack's formula a rough one for the crystal, with no scattering calculated and the anharmonicity guessed from Poisson's ratio. In our test on 51 measured crystals, with r²SCAN's elastic constants, Slack's was typically off by a factor of 2.6, either way. The ground state's own program gives the stresses. Our own scripts fit the elastic constants to them, and apply the published formulas."}, "structure": {"cell": {"a": 11.976}, "sites": [["Y", "24c", 0.125, 0, 0.25], ["Al", "16a", 0, 0, 0], ["Al", "24d", 0.375, 0, 0.25], ["O", "96h", 0.0308, 0.0506, 0.6489]], "relaxed_in": "r²SCAN+D3", "starting_structure": "a measured one from the Crystallography Open Database"}, "values": {"longitudinal_sound_speed_of_a_polycrystal_in_km/s": 8.66, "shear_sound_speed_of_a_polycrystal_in_km/s": 5.0, "Debye_mean_of_the_sound_speeds_in_km/s": 5.55, "highest_sound_speed_in_any_direction_in_km/s": 8.67, "lowest_sound_speed_in_any_direction_in_km/s": 4.98, "acoustic_impedance_of_a_polycrystal_in_MRayl": 39.8, "Debye_temperature_from_the_elastic_constants_in_K": 750, "least_lattice_thermal_conductivity_at_300_K_by_Cahill's_model_in_W/(m_K)": 1.52, "lattice_thermal_conductivity_at_300_K_by_Slack's_formula_in_W/(m_K)": 7.1}, "notes_on_the_results": {"notes": ["Sound, from the elastic constants by the DFT code's r²SCAN+D3: in a polycrystal 8.66 km/s lengthwise and 5.00 in shear, from a bulk modulus of 191 GPa, a shear modulus of 115 GPa and a density of 4.59 g/cm³. Its acoustic impedance is 39.8 MRayl.", "The three waves' speeds in km/s are 8.64, 5.02 and 5.02 along a. Over all directions they range from 4.98 to 8.67.", "Debye temperature: 750 K, from a mean speed of 5.55 km/s, which is over the single crystal's directions and weights the slowest waves most.", "Cahill's model gives 1.52 W/(m K) at 300 K for the conductivity that its lattice would have as a glass, which is roughly the least that it could have.", "Slack's formula gives 7.1 W/(m K) at 300 K, for 80 atoms in the primitive cell and a Grüneisen parameter of 1.50, which is only guessed from Poisson's ratio, 0.25. No scattering of phonons was calculated."]}, "run_times": {"this_calculation": ["r²SCAN+D3 relaxation in a fixed cell for the elastic constants, 2 runs (80 atoms, 3×3×3 k-mesh, 5 steps): 35 to 48 s each on 16 vCPUs (AMD EPYC)."]}}